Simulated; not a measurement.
{"material": "amorphous Al₅₂Ti₂₆Zr₁₃Bi₉ oxide", "family": "optical oxide films and glasses", "design": {"base": "Al", "second": "Ti", "second_percent": 26, "third": "Zr", "third_percent": 13, "fourth": "Bi", "fourth_percent": 9}, "nominal_atomic_percent": {"Al": 19.29, "Bi": 3.34, "O": 62.89, "Ti": 9.65, "Zr": 4.82}, "method": "The learned potential PET-MAD-S 1.6 cooled 6 melts of about 100 atoms (starting temperature 3300 to 3800 K) at 72 to 83 K/ps, with its pressure corrected to DFT's, to 45% of their starting temperature, and then to 300 K in a few ps. r²SCAN+rVV10 then relaxed each glass's atoms and volume at 0 K. Springs kept the hot anions from pairing. So fast a quench leaves more disorder than a real glass has, and the composition may really crystallise or unmix. VASP then calculated the cells in r²SCAN+rVV10 at one k-point, without spin. A learned potential proposes how the ions follow a strain or a field, and directions in which it slides are pinned. That can leave one cell's modulus a fifth too high. The moduli are Voigt's averages, an upper bound. Neighbours are counted within 1.32 times the cation's usual distance to its three nearest anions, and their means are over the cations. The mean bond length averages each kind of bond's median. The formation energy is from the elements' crystals and molecules, with no correction. The electrons' responses are plain r²SCAN's. The spectrum is of independent electrons on a finer mesh, with the empty bands raised by HSE06's shift. Tauc's line is fitted where α is 30,000 to 200,000 per cm, and no gap is given where it ends well below the cells' lowest transitions. The index is at 633 nm, from ε∞ in a finite field, with that spectrum's dispersion.", "check_against_measurements": {"summary": "Against measurements on dense films and bulk glasses of oxides and oxynitrides, this method's mean error, and its root-mean-square error in a change, were: density 1% low and 5% (45 cases); Young's modulus 18% low and 21% (29 cases); index 1% high and 3% (34 cases); dielectric constant κ 3% low and 37% (76 cases); Tauc gap 13% low and 23% (31 cases, and 1 with no value). Over amorphous materials of all sorts, they were 1% high and 2% for 50 bond lengths, and 1% high and 13% for 53 coordination numbers. No formation energy or thermal conductivity was compared.", "properties": {"density": {"bar": "met", "least_change_taken_as_resolved": "12%"}, "Young's modulus": {"bar": "missed, with an error in a change of 21% (23% among films), against a bar of 11% and 64% for predicting no change", "least_change_taken_as_resolved": "26%"}, "refractive index": {"bar": "missed, with an error in a change of 4.1% among films, against a bar of 3.5% and 19% for predicting no change", "least_change_taken_as_resolved": "7%"}, "dielectric constant κ": {"bar": "missed, with an error in a change of 37% (45% among films), against a bar of 15% and 90% for predicting no change", "least_change_taken_as_resolved": "57%"}, "Tauc gap": {"bar": "missed, with an error in a change of 23%, against a bar of 9% and 39% for predicting no change", "least_change_taken_as_resolved": "26%"}, "mean bond length": {"bar": "missed, with an error in a change of 2.7% among films, against a bar of 2% and 22% for predicting no change", "least_change_taken_as_resolved": "4%"}, "mean coordination number": {"bar": "missed, with an error in a change of 13% (15% among films), against a bar of 10% and 69% for predicting no change", "least_change_taken_as_resolved": "17%"}}}, "density_g_per_cm3": {"mean": 4.433, "standard_error": 0.05, "cells": 6}, "youngs_modulus_gpa": {"mean": 125.691, "standard_error": 5.678, "cells": 6}, "refractive_index": {"mean": 2.035, "standard_error": 0.014, "cells": 4}, "static_dielectric_constant": {"mean": 16.638, "standard_error": 0.838, "cells": 4}, "tauc_gap_ev": {"mean": 4.295, "standard_error": 0.032, "cells": 4}, "mean_coordination": {"mean": 5.291, "standard_error": 0.083, "cells": 6}, "mean_bond_length_angstrom": {"mean": 1.951, "standard_error": 0.007, "cells": 6}, "formation_energy_ev_per_atom": {"mean": -3.15, "standard_error": 0.014, "cells": 6}, "neighbours": {"Al": {"O": {"number": 4.776, "median_distance_angstrom": 1.819}}, "Bi": {"O": {"number": 5.95, "median_distance_angstrom": 2.337}}, "O": {"Al": {"number": 1.466, "median_distance_angstrom": 1.819}, "Bi": {"number": 0.315, "median_distance_angstrom": 2.337}, "Ti": {"number": 0.836, "median_distance_angstrom": 1.921}, "Zr": {"number": 0.505, "median_distance_angstrom": 2.144}}, "Ti": {"O": {"number": 5.448, "median_distance_angstrom": 1.921}}, "Zr": {"O": {"number": 6.586, "median_distance_angstrom": 2.144}}}, "spectrum": {"note": "Near and below the gap it includes the defect states that so fast a quench leaves.", "photon_energy_ev": [3.3, 3.8, 4.3, 4.8, 5.3, 5.8, 6.3, 6.8, 7.3], "epsilon_2": [0.0, 0.0, 0.042, 0.404, 1.364, 2.55, 3.352, 3.875, 4.222]}, "notes_on_the_results": {"remarks": ["HSE06's highest filled and lowest empty levels at Γ, which may be a defect's, lie 4.31, 4.34, 4.11, 4.14 eV apart in the cells. It puts the six levels on each side of the gap 1.22 eV further apart, on average, than r²SCAN does.", "Tauc's line is fitted to the cells' mean r²SCAN spectrum of independent electrons, raised by that much, where α is 30,000 to 200,000 cm⁻¹. α first reaches 10,000 cm⁻¹ at 4.50 eV and 100,000 cm⁻¹ at 5.15 eV.", "The cells' own indices are 2.003, 2.027, 2.071, 2.038, and those cells' mean density is 4.419 g/cm³."]}, "run_times": ["melt and quench on the learned potential PET-MAD-S 1.6, 6 runs (97 to 102 atoms): 3,763 to 6,935 s each on 4 vCPUs (AMD EPYC, Intel Xeon).", "r²SCAN+rVV10 relaxation in VASP, 6 runs (97 to 102 atoms): 275 to 1,295 s each on 16 vCPUs (AMD EPYC, Intel Xeon).", "r²SCAN response to a field in VASP, 4 runs (100 to 102 atoms): 735 to 1,554 s each on 16 vCPUs (AMD EPYC, Intel Xeon).", "r²SCAN+rVV10 force constants in VASP, 4 runs (100 to 102 atoms): 442 to 981 s each on 16 vCPUs (AMD EPYC, Intel Xeon).", "r²SCAN+rVV10 elastic constants in VASP, 6 runs (97 to 102 atoms): 820 to 1,213 s each on 16 vCPUs (AMD EPYC, Intel Xeon).", "HSE06 levels in VASP, 4 runs (100 to 102 atoms): 137 to 221 s each on 16 vCPUs (AMD EPYC, Intel Xeon).", "r²SCAN optical spectrum in VASP, 4 runs (100 to 102 atoms): 489 to 627 s each on 16 vCPUs (AMD EPYC, Intel Xeon).", "r²SCAN response to a field in VASP (again, by damped steps, as the Born charges had missed their sum rule) (102 atoms): 1,327 s on 16 vCPUs (Intel Xeon)."]}